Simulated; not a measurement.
{"series": "XPS lines: interstitial H in a stack of amorphous Al₂O₃ on amorphous In₃GaZn₂O₈, by its depth at interface 2, amorphous In₃GaZn₂O₈ over amorphous Al₂O₃", "what_changes": "its depth. The atom with the hole differs too, as each member says", "about": "These values are gathered from the members' own records, and the series may have further members that aren't given here. A pair of members is compared in the methods that have both. The methods disagree on it if two put it in opposite orders, each by more than any stated margin, and it's otherwise too close to tell if one is within that margin. Signs are counted likewise. A percentage is null where the mean size is within the margin. Agreement between methods doesn't show that they're right.", "quantities": [{"quantity": "the change that the defect makes in an atom's O 1s binding energy, in eV, with the defect in charge +1", "methods_and_checks": ["XPS binding energies by ΔSCF in VASP 6.6.1, with plane waves to 420 eV and PAW potentials, in the screened hybrid HSE06, the meta-GGA r²SCAN and the GGA PBEsol, each self-consistent. A binding energy is the total energy with one core electron taken from one atom, less the ground state's, with the atoms held. The valence electrons relax about the hole. The hole is spherical and has no spin, and the other core electrons are frozen, so there are no multiplets, spin–orbit splittings, satellites or widths. The structures were relaxed beforehand in our DFT code's HSE06. The runs have the one k-point (¼, ¼, ¼). The electron leaves the cell, and the hole's periodic images are removed by this study's own solution of Komsa and Pasquarello's model, with the layers' calculated optical permittivities. That leaves a lone hole at its nearest interface, with the thick layer on each side going on for ever, and with any layer of under 8.5 Å between them as it is. No layer has free carriers. The defect has the lowest form that a search found near its site, from starts that were built by rule or proposed by learned potentials. It's named as it was built, and its bonds show what it became. Only a few of the added and near atoms have a hole. Most near ones were picked for a bond to an added atom or for the largest change of their potential in our DFT code, so they aren't typical. Each charge has the spin that a search for lower electronic states found in our DFT code, and keeps it with the hole. Of the charges that stayed at the defect, those given are up to three that HSE06 has lowest as the Fermi level crosses the upper half of the gap of amorphous In₃GaZn₂O₈, with the one at its top, and the neutral one of a bare O vacancy. None under −4 was tried, and those over +4 only for some impurities and added protons. The defect's own images are removed by that model too, with static permittivities, and its cell is lined up with the clean stack at the far atoms. Each binding energy is calculated as a difference from the same line in a gas, and put on an absolute scale by the measured O 1s at 539.9 eV in H₂O (as given in Huang, J. Chem. Theory Comput., 20, 7990, 2024). A shift uses no measured value. The valence edge of amorphous In₃GaZn₂O₈ is its bulk's, at the layer's middle in the clean stack, in each functional's own bands, and a crystal's includes spin–orbit coupling. Its distance from this cell's last filled level is our DFT code's, with r²SCAN's for PBEsol. A measurement from the Fermi level is higher by that level's height over the edge. Against measurements, this study's HSE06 values (r²SCAN's at metals) were off on average by 0.32 eV (28.4%) in 55 shifts of atoms at interfaces or defects (with the right sign in 50 of the 51 of 0.3 eV or more), 0.33 eV (12.1%) in 16 shifts between layers (with the right sign in 16 of the 16 of 0.3 eV or more) and 0.42 eV (42% of a typical shift of 1 eV) in 38 lines counted from another element's or from a metal's Fermi level. Our marks are 25% with nine right signs in ten for each of the first two groups, and 0.5 eV for the third. By those, the first misses. Without GeO₂'s values, whose miss led us to change Ge's PAW file, the first group was 0.29 eV (26.6%) off, and the first misses. 49 more measured values have no calculated one. A measured peak's assignment to a bonding is itself often inferred, and some were measured on another shell, as Ga's and Ge's 3d. Of the shifts in the first two groups, O's 12 were 0.50 eV (32.1%) off. As a test of the frozen core, HSE06's shifts between gas molecules were set against all-electron ΔSCF in PySCF: O 1s was, on average over 15 shifts, 0.02 eV (1%) off. Each value is one atom's, in one small model, and atoms of one bonding differ by a few tenths of an eV in a glass. The core is frozen but for the hole."], "members": [{"member": "interstitial H, 4.1 Å into the amorphous Al₂O₃ from interface 1: O205, bonded to the added H, with bonds to two Al and one H", "note": "With the defect in charge +1, 4 bonds beyond the defect's own atoms have formed or broken, so the changes include a rearrangement of the stack.", "HSE06": 1.64, "r²SCAN": 1.63, "PBEsol": 1.52}, {"member": "interstitial H, 1.2 Å into the amorphous Al₂O₃ from interface 2: O69, bonded to the added H, with bonds to two In, one Al and one H", "note": "With the defect in charge +1, 5 bonds beyond the defect's own atoms have formed or broken, so the changes include a rearrangement of the stack.", "HSE06": 2.09, "r²SCAN": 2.1, "PBEsol": 1.92}, {"member": "interstitial H, 6.8 Å into the amorphous In₃GaZn₂O₈ from interface 2: O242, bonded to the added H, with bonds to two In, one H and one Zn", "HSE06": 2.57, "r²SCAN": 2.51, "PBEsol": 2.3}], "agreement": {"margin": 0.1, "all methods": {"on_each_member's_sign": {"agree": 3, "disagree": 0}, "on_each_pair's_order": {"agree": 3, "disagree": 0}}, "r²SCAN against HSE06": {"on_each_member's_sign": {"agree": 3, "disagree": 0}, "on_each_pair's_order": {"agree": 3, "disagree": 0}, "mean_difference": -0.02, "mean_absolute_difference_as_percent_of_the_mean_size": 1.3, "mean_absolute_difference_in_changes_between_members_as_percent_of_their_mean_size": 7.5}, "PBEsol against HSE06": {"on_each_member's_sign": {"agree": 3, "disagree": 0}, "on_each_pair's_order": {"agree": 3, "disagree": 0}, "mean_difference": -0.187, "mean_absolute_difference_as_percent_of_the_mean_size": 8.9, "mean_absolute_difference_in_changes_between_members_as_percent_of_their_mean_size": 16.1}}}]}